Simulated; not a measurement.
{"formula": "Zn11Sn", "space_group": "I4_1/amd", "property": "orbital make-up of the electronic states", "method": {"name": "r²SCAN, with Löwdin's projections of the states", "program": "our DFT code", "known_error": "In our tests on 61 crystals, our DFT code and VASP agreed within 0.05 eV on a centre and 1 point on a share nine times in ten, but another choice of orbitals often changes a share by 10 to 60% of itself, and typically moves a centre by 0.1 eV, or by 0.3 for an early metal's d and 0.7 for a metal's p."}, "notes": ["Our DFT code projects the states on free atoms' orbitals, made orthogonal by Löwdin's method, and our own script averages over energy, so counts and shares are approximate.", "A shell's centre is the mean energy of the middle 80% of its filled states, over all its element's atoms, and its marks are the means around their 10% and 90% points. Its count includes its share of the bonds, so a formally empty shell has one too.", "In our tests against measurement (in arXiv:1505.05245 and arXiv:2007.11150), r²SCAN put the d states of Zn and Cd 1.6 to 3.2 eV too high.", "Energies are from the Fermi level, and states are counted down to −17 eV. A shell may have gaps between its marks, so its centre is a mean and needn't be a level. Weight in a distant band can pull a mark far out, and the centre too.", "Densities of states are of both spins, and are converged to about 5%, except beside narrow peaks and in dips. Those at the Fermi level are averaged over about 0.1 eV, so beside a steep edge they take in its tail.", "These states are calculated without spin–orbit coupling, which would split Sn 5p.", "The remaining notes are on the crystal's structure and ground state.", "r²SCAN puts grey tin, the reference for Sn, about 0.1 eV per atom too far below white tin, the metal (against the real difference in Mehl et al., arXiv:2010.07168). So a metal's formation energy can be about 0.1 eV too high for each Sn atom, as our fit to measured intermetallics also finds, with a wide scatter. That changes its energy above the hull only where elemental Sn is a competing phase."], "caution": "Some of these results are doubtful; see the notes after them.", "structure": {"origin_choice": 2, "cell": {"a": 10.614, "c": 6.716}, "sites": [["Zn", "4a", 0, 0.75, 0.125], ["Zn", "8c", 0, 0, 0], ["Zn", "32i", 0.122, 0.0453, 0.6797], ["Sn", "4b", 0, 0.25, 0.375]], "relaxed_in": "r²SCAN", "starting_structure": "a calculated one from the Alexandria database"}, "values": {"filled_shells": {"Zn 3d": {"electrons_per_atom": 10.0, "centre_eV": -7.91, "lower_mark_eV": -8.6, "upper_mark_eV": -7.3}, "Sn 5s": {"electrons_per_atom": 2.0, "centre_eV": -7.04, "lower_mark_eV": -9.6, "upper_mark_eV": -3.1}, "Sn 5p": {"electrons_per_atom": 3.1, "centre_eV": -3.66, "lower_mark_eV": -7.7, "upper_mark_eV": -1.0}}, "states_at_the_fermi_level_per_eV_per_atom": 0.21, "mean_states_per_eV_per_atom_in_ranges_from_the_fermi_level": {"−1.5 to 0 eV": 0.27, "−0.3 to 0 eV": 0.23, "0 to 0.3 eV": 0.21, "0 to 1.5 eV": 0.29}, "shares_at_the_fermi_level_percent": {"Sn 5p": 13, "Zn 3d": 2, "the rest": 84}, "states_at_the_fermi_level_per_eV_per_atom_of_its_element": {"Zn 3d": 0.005, "Sn 5s": 0.01, "Sn 5p": 0.33}}, "ground_state": {"method": "r²SCAN", "program": "our DFT code", "energy_above_hull_meV_per_atom": 61, "magnetic_order": "none"}, "notes_on_the_results": {"notes": ["Within 1.5 eV of the Fermi level the density of states, per eV and atom and averaged over about 0.1 eV, is highest (0.35) at +1.25 eV. Within 1.5 eV of the Fermi level it is lowest (0.21) at the Fermi level.", "The rest of the states lies in shells that aren't named, such as most elements' outer s, or in no orbital, as between the atoms. At the Fermi level it is so large that the named shells are a poor description. Most metals' empty p shells aren't projected on, so their neighbours' counts and shares take in part of that weight."]}, "run_times": {"this_property": ["Our DFT code, r²SCAN single point with density of states (24 atoms, 6×6×6 k-mesh, 12×12×12 k-mesh for the density of states): 2.0 min on 16 vCPUs (Intel Xeon)."]}}